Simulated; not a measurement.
{"formula": "GeNb2O6", "space_group": "Cc", "property": "Seebeck coefficient against doping and temperature", "of": {"carriers": "electrons"}, "method": {"name": "Boltzmann equation at a constant relaxation time, on r²SCAN's bands with spin–orbit coupling", "program": "The DFT code and BoltzTraP2 26.3.1", "known_error": "In our only tests with gaps over 1 eV in r²SCAN, on three oxides and TiCoSb, whose gaps reach 2.2 eV, it fell short of all 14 measured coefficients, typically by a third. Our checks add no k-points between the lines that a note describes, so a value can occasionally be off by several times what they show, above all where many bands cross near an edge, as in a supercell."}, "notes": ["Each mass is that of one parabolic band with as many electrons and the same conductivity or Seebeck coefficient.", "The values without an axis are for grains of all orientations side by side. In so low a symmetry the axes are the conductivity's principal ones, which are found anew at each doping and temperature.", "While one sign of carrier conducts, the coefficient depends on how the relaxation time changes with energy, and not on its length. The second set of values has scattering in proportion to the density of states, which in doped crystals missed measurements by more, nearly always falling short, and sometimes had the wrong sign.", "Doping only moves the Fermi level in the static crystal's bands, which is crude at 10²¹ per cm³. Phonon drag and polarons are left out, and whether the crystal can be so doped or so heated isn't calculated.", "The remaining notes are on the crystal's structure and ground state.", "The gap in r²SCAN is typically 20 to 30% too narrow, by our tests."], "caution": "Some of these results are doubtful; see the notes after them.", "values": {"net_doping_per_cm3": [1e+18, 1e+19, 1e+20, 1e+21], "seebeck_coefficient_microvolt_per_K": {"300 K": [-711, -513, -317, -130], "600 K": [-768, -570, -371, -172], "900 K": [-798, -600, -402, -203]}, "seebeck_coefficient_with_scattering_by_density_of_states_microvolt_per_K": {"300 K": [-650, -453, -262, -111], "600 K": [-745, -547, -350, -160], "900 K": [-785, -586, -388, -192]}, "seebeck_coefficient_by_axis_microvolt_per_K": {"best conducting": {"300 K": [-706, -508, -312, -140], "600 K": [-768, -569, -371, -178], "900 K": [-804, -606, -408, -208]}, "second": {"300 K": [-729, -531, -334, -129], "600 K": [-777, -579, -380, -172], "900 K": [-796, -597, -399, -199]}, "third": {"300 K": [-678, -480, -283, -95], "600 K": [-738, -539, -341, -144], "900 K": [-784, -585, -387, -194]}}, "conductivity_over_relaxation_time_1e18_per_ohm_m_s": {"300 K": [0.0096, 0.096, 0.94, 8.4], "600 K": [0.0074, 0.074, 0.73, 6.7], "900 K": [0.006, 0.06, 0.6, 5.5]}, "conductivity_over_relaxation_time_by_axis_1e18_per_ohm_m_s": {"best conducting": {"300 K": [0.013, 0.13, 1.3, 11], "600 K": [0.0099, 0.099, 0.98, 9.2], "900 K": [0.0082, 0.082, 0.82, 7.7]}, "second": {"300 K": [0.011, 0.11, 1.1, 11], "600 K": [0.0097, 0.097, 0.97, 8.9], "900 K": [0.008, 0.08, 0.79, 7.3]}, "third": {"300 K": [0.0043, 0.043, 0.42, 3.0], "600 K": [0.0026, 0.026, 0.25, 2.0], "900 K": [0.0019, 0.019, 0.18, 1.6]}}, "undoped_seebeck_coefficient_microvolt_per_K": {"900 K": 139}, "undoped_seebeck_coefficient_with_scattering_by_density_of_states_microvolt_per_K": {"900 K": 558}, "undoped_seebeck_coefficient_by_axis_microvolt_per_K": {"best conducting": {"900 K": 419}, "second": {"900 K": -719}, "third": {"900 K": 448}}, "undoped_conductivity_over_relaxation_time_1e18_per_ohm_m_s": {"900 K": 2.9e-05}, "undoped_conductivity_over_relaxation_time_by_axis_1e18_per_ohm_m_s": {"best conducting": {"900 K": 4.6e-05}, "second": {"900 K": 2.2e-05}, "third": {"900 K": 1.8e-05}}, "undoped_carriers_of_each_sign_per_cm3": {"900 K": 2100000000000000.0}, "fermi_level_above_the_conduction_band_bottom_eV": {"300 K": [-0.15, -0.09, -0.03, 0.05], "600 K": [-0.36, -0.24, -0.12, 0.02], "900 K": [-0.58, -0.4, -0.22, -0.03]}, "conductivity_mass_in_electron_masses": {"300 K": [2.9, 3.0, 3.0, 3.4], "600 K": [3.8, 3.8, 3.8, 4.2], "900 K": [4.7, 4.7, 4.7, 5.1]}, "seebeck_mass_in_electron_masses": {"300 K": [5.4, 5.4, 5.4, 5.0], "600 K": [4.2, 4.2, 4.2, 3.8], "900 K": [3.5, 3.5, 3.5, 3.3]}, "highest_power_factor_over_relaxation_time_1e10_W_per_m_K2_s": {"300 K": 15, "600 K": 20, "900 K": 23}, "doping_at_that_power_factor_per_cm3": {"300 K": 6e+20, "600 K": 8e+20, "900 K": 1e+21}, "seebeck_coefficient_at_that_power_factor_microvolt_per_K": {"300 K": -173, "600 K": -189, "900 K": -203}, "gap_of_these_bands_eV": 2.06}, "structure": {"cell": {"a": 16.862, "b": 4.876, "c": 5.574, "beta": 89.99}, "sites": [["Ge", "4a", 0, 0.1895, 0], ["Nb", "4a", 0.1627, 0.2457, 0.3805], ["Nb", "4a", 0.3255, 0.2567, 0.0232], ["O", "4a", 0.0599, 0.077, 0.2946], ["O", "4a", 0.1321, 0.4588, 0.6309], ["O", "4a", 0.2083, 0.0612, 0.0457], ["O", "4a", 0.2713, 0.4371, 0.3423], ["O", "4a", 0.3483, 0.0415, 0.7598], ["O", "4a", 0.4213, 0.4253, 0.0756]], "relaxed_in": "r²SCAN", "starting_structure": "a guess, made by putting other elements into another crystal's structure, and relaxing or resizing it with learned potentials"}, "ground_state": {"method": "r²SCAN", "program": "dft", "energy_above_hull_meV_per_atom": 17, "magnetic_order": "none"}, "notes_on_the_results": {"notes": ["The bands have a gap of 2.06 eV, against a gap of 2.08 eV without spin–orbit coupling.", "Within 0.3 eV of their bottom, the conduction bands have minima at a point near k = (0.94, 0.25, −0.13) (4 valleys, with one spin), at a point near k = (0.98, 0.26, −0.14) (4 valleys, with one spin, 0.02 eV higher), at a point near k = (1, 0.14, 0) (2 valleys, with one spin, 0.26 eV higher), at a point near k = (0.99, 0.15, 0) (2 valleys, with one spin, 0.28 eV higher) and further off at other points. Here k is in the reciprocal axes of the conventional cell. Valleys with a barrier of under 15 meV between them count as one. Where the coupling parts the spins, a valley that is named for a point may lie beside it. Where two bands cross, the interpolation can make the crossing look like a valley.", "The sums count the calculated bands' states within 1.2 eV of the band edges, with BoltzTraP2's limit on the Fermi function's argument (fd._FD_XMAX) set to 60. For the second set, our script finds the mean squared velocity at each energy in bins of 0.005 meV, on up to eight randomly shifted k-meshes.", "BoltzTraP2 interpolated the bands from 1,151 k-points that symmetry leaves distinct, and misses further points near the edges by about 1 meV. The crystal's lattice planes lie up to 8.4 Å apart, so each k-point near a band edge was put on a line of 16 across the zone, at right angles to those planes. As a check, the sums were repeated with lines of half as many, and with a Fourier series that is smoother from one line to the next, each time with other random shifts. That changes the given tables of Seebeck coefficients and conductivities by 1% or less, with a coefficient's size taken as at least 86 μV/K and at most 500.", "The undoped values hang on the gap, and the coefficient above all on the assumption that electrons and holes have the same relaxation time. At 900 K they hold only for a perfect crystal, since a real one's defects can outnumber so few carriers. At 300 and 600 K so few carriers cross the gap that they aren't given.", "The highest power factor is sought among the dopings of 10¹⁷ to 10²¹ per cm³ that give the coefficient the carriers' own sign, and leave the Fermi level within 0.5 eV of the gap. At 900 K it is still rising at one of those limits."]}, "run_times": {"this_property": ["r²SCAN+SOC single point with band energies, 6 runs (18 atoms, 36 k-points): from 40 s (bands at 57 k-points) to 2.8 min (bands at 235 k-points) on 16 vCPUs, summing to 13 min.", "BoltzTraP2, band interpolation and Boltzmann transport, 3 runs (18 atoms, 18 bands): from 24 s (579 irreducible k-points) to 28 s (1,151 irreducible k-points) on 4 vCPUs (Intel Xeon), summing to 76 s.", "BoltzTraP2, band interpolation and search for valleys (18 atoms, 18 bands, 218 irreducible k-points): 4 s on 4 vCPUs (AMD EPYC).", "Together these used 3.5 vCPU-hours."]}}